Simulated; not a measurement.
{"formula": "AgAu2Sn6", "space_group": "C2/m", "property": "orbital make-up of the electronic states", "method": {"name": "r²SCAN, with Löwdin's projections of the states", "program": "our DFT code", "known_error": "In our tests on 61 crystals, our DFT code and VASP agreed within 0.05 eV on a centre and 1 point on a share nine times in ten, but another choice of orbitals often changes a share by 10 to 60% of itself, and typically moves a centre by 0.1 eV, or by 0.3 for an early metal's d and 0.7 for a metal's p."}, "notes": ["Our DFT code projects the states on free atoms' orbitals, made orthogonal by Löwdin's method, and our own script averages over energy, so counts and shares are approximate.", "A shell's centre is the mean energy of the middle 80% of its filled states, over all its element's atoms, and its marks are the means around their 10% and 90% points. Its count includes its share of the bonds, so a formally empty shell has one too.", "Energies are from the Fermi level, and states are counted down to −12 eV, or −17 for Sn 5s and Sn 5p. A shell may have gaps between its marks, so its centre is a mean and needn't be a level. Weight in a distant band can pull a mark far out, and the centre too.", "Densities of states are of both spins, and are converged to about 5%, except beside narrow peaks and in dips. Those at the Fermi level are averaged over about 0.1 eV, so beside a steep edge they take in its tail.", "The rest of the states lies in shells that aren't named, such as most elements' outer s, or in no orbital, as between the atoms. Most metals' empty p shells aren't projected on, so their neighbours' counts and shares take in part of that weight.", "These states are calculated without spin–orbit coupling, which would split Au 5d and Sn 5p.", "The remaining notes are on the crystal's structure and ground state.", "r²SCAN puts grey tin, the reference for Sn, about 0.1 eV per atom too far below white tin, the metal (against the real difference in Mehl et al., arXiv:2010.07168). So a metal's formation energy can be about 0.1 eV too high for each Sn atom, as our fit to measured intermetallics also finds, with a wide scatter. That changes its energy above the hull only where elemental Sn is a competing phase."], "caution": "The crystal's structure or ground state is in some doubt; see the notes after the results.", "structure": {"cell": {"a": 14.13, "b": 4.973, "c": 9.225, "beta": 135.66}, "sites": [["Ag", "2a", 0, 0, 0], ["Au", "4i", 0.3486, 0, 0.7874], ["Sn", "4i", 0.1201, 0, 0.723], ["Sn", "4i", 0.2808, 0, 0.4069], ["Sn", "4i", 0.4295, 0, 0.1726]], "relaxed_in": "r²SCAN", "starting_structure": "a calculated one from the Alexandria database"}, "values": {"filled_shells": {"Ag 4d": {"electrons_per_atom": 9.9, "centre_eV": -4.64, "lower_mark_eV": -5.9, "upper_mark_eV": -3.8}, "Au 5d": {"electrons_per_atom": 9.6, "centre_eV": -5.27, "lower_mark_eV": -6.6, "upper_mark_eV": -3.8}, "Sn 5s": {"electrons_per_atom": 1.6, "centre_eV": -7.21, "lower_mark_eV": -10.0, "upper_mark_eV": -2.3}, "Sn 5p": {"electrons_per_atom": 2.6, "centre_eV": -3.27, "lower_mark_eV": -7.8, "upper_mark_eV": -0.6}}, "states_at_the_fermi_level_per_eV_per_atom": 0.29, "mean_states_per_eV_per_atom_in_ranges_from_the_fermi_level": {"−1.5 to 0 eV": 0.42, "−0.3 to 0 eV": 0.34, "0 to 0.3 eV": 0.28, "0 to 1.5 eV": 0.36}, "shares_at_the_fermi_level_percent": {"Sn 5p": 71, "Sn 5s": 13, "Au 5d": 6, "Ag 4d": 1, "the rest": 9}, "states_at_the_fermi_level_per_eV_per_atom_of_its_element": {"Ag 4d": 0.03, "Au 5d": 0.075, "Sn 5s": 0.056, "Sn 5p": 0.31}}, "ground_state": {"method": "r²SCAN", "program": "our DFT code", "energy_above_hull_meV_per_atom": 84, "magnetic_order": "none"}, "notes_on_the_results": {"notes": ["Within 1.5 eV of the Fermi level the density of states, per eV and atom and averaged over about 0.1 eV, is highest (0.47) at −0.90 eV. Within 1.5 eV of the Fermi level it is lowest (0.28) at +0.15 eV.", "The remaining notes are on the crystal's structure and ground state.", "The crystal's relaxation moved far from the starting structure."]}, "run_times": {"this_property": ["Our DFT code, r²SCAN single point with density of states (9 atoms, 8×8×8 k-mesh, 15×15×15 k-mesh for the density of states): 1.7 min on 16 vCPUs (Intel Xeon)."]}}